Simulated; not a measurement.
{"formula": "MoAl12", "space_group": "Im-3", "property": "electron–phonon coupling and superconductivity", "method": {"name": "Harmonic phonons and their coupling to the electrons by linear response in r²SCAN, without spin–orbit coupling, and then the isotropic Eliashberg equations, with an assumed μ* of 0.13, the conventional value (arXiv:cond-mat/9604124), which we take at the phonons' root mean square energy", "program": "dft", "known_error": "In our tests on 39 superconductors it gave 0.3 to 5.5 times the measured transition temperature, and typically 1.3 times, on 20 its λ was typically 1.5 times the value inferred from experiment, and a few metals that hardly superconduct, or don't, got transitions of up to 12 K."}, "notes": ["The mesh of phonons stands for a supercell 13 Å wide. The electrons' smearing of 0.4 eV, with which the phonons were calculated, can hide a weak charge-density wave. For the sums over the Fermi surface, the phonons and their coupling were interpolated onto a much denser mesh.", "A transition temperature of zero means that none was found down to 0.1 K."], "caution": "Some of these results are doubtful; see the notes after them.", "structure": {"cell": {"a": 7.536}, "sites": [["Mo", "2a", 0, 0, 0], ["Al", "24g", 0, 0.1868, 0.3073]], "relaxed_in": "r²SCAN", "starting_structure": "a calculated one from the Materials Project"}, "values": {"electron_phonon_coupling_lambda": 0.3, "lambda_by_the_element_that_moves": {"Mo": 0.03, "Al": 0.27}, "three_lowest_branches_share_of_lambda_percent": 14, "most_strongly_coupled_share_of_the_zone_that_gives_half_of_lambda_percent": 44, "superconducting_temperature_K": 0.0, "superconducting_temperature_at_other_mu_star_K": {"0.10": 0.12, "0.16": 0}, "superconducting_temperature_anisotropic_K": 0.0, "sommerfeld_coefficient_with_phonon_enhancement_mJ_per_K2_per_mol_of_formula_units": 10, "states_of_both_spins_at_fermi_level_per_eV_per_atom": 0.25, "plasma_energy_eV": 3.8, "root_mean_square_fermi_speed_1e6_m_per_s": 0.59, "coupling_weighted_logarithmic_mean_phonon_energy_meV": 26, "coupling_weighted_root_mean_square_phonon_energy_meV": 30, "lambda_times_mean_square_phonon_energy_meV2": 260, "phonon_energy_below_which_half_of_lambda_lies_meV": 28, "highest_phonon_energy_meV": 47}, "ground_state": {"method": "r²SCAN", "program": "dft", "energy_above_hull_meV_per_atom": 15, "magnetic_order": "none"}, "notes_on_the_results": {"notes": ["The density of states is averaged over much less than 0.1 eV, and a mean over that range differs from it.", "With an eighth of the points on the mesh for the Fermi surface, λ comes out 1% lower. The full mesh's density of states is within 3% of the converged one. The phonons' own mesh wasn't refined."]}, "run_times": {"this_property": ["r²SCAN single point, 2 runs (13 atoms): 6 s (8×8×8 k-mesh) and 7 s (4×4×4 k-mesh) on 4 vCPUs.", "r²SCAN relaxation (13 atoms, 6×6×6 k-mesh, 2 steps): 24 s on 4 vCPUs (AMD EPYC 7R43).", "r²SCAN DFPT electron–phonon coupling with its ground state, Boltzmann resistivity and Eliashberg equations (13 atoms, 6×6×6 k-mesh, 2×2×2 q-mesh, 14×14×14 fine k- and q-mesh): 19 min on 16 vCPUs (AMD EPYC).", "Together these used 5.1 vCPU-hours."]}}